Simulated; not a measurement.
{"formula": "In7Te", "space_group": "Fm-3m", "property": "phonon-limited electrical resistivity", "method": {"name": "An attempt at harmonic phonons and their coupling to the electrons by linear response in PBEsol, with spin–orbit coupling, and then at the Boltzmann equation, whose result our own script scales to the converged plasma energy", "program": "dft"}, "notes": ["The second relaxation has no spin–orbit coupling.", "It's in PBEsol since we don't run r²SCAN's linear response with spin–orbit coupling."], "caution": "Some of these results are doubtful; see the notes after them.", "values": {"resistivity_300K_microohm_cm": null}, "structure": {"cell": {"a": 9.636}, "sites": [["In", "4a", 0, 0, 0], ["In", "24d", 0, 0.25, 0.25], ["Te", "4b", 0.5, 0.5, 0.5]], "relaxed_in": "r²SCAN", "starting_structure": "a calculated one from the Alexandria database"}, "ground_state": {"method": "r²SCAN", "program": "dft", "energy_above_hull_meV_per_atom": 98, "magnetic_order": "none"}, "notes_on_the_results": {"notes": ["No value is given. Its phonons are real at the calculated wavevectors but come out imaginary between them, as they do in a crystal that is nearly unstable, or on a mesh that is too coarse. One such is 1.3i meV, which may be a real instability or the interpolation's fault. There were 3 runs, in which the phonons' mesh, the k-points and the Fermi surface's mesh stood for supercells of the following widths. At 13, 40 and 107 Å, some phonons came out imaginary between the calculated wavevectors, and λ was 1.19. At 16, 33 and 132 Å, some phonons came out imaginary between the calculated wavevectors, and λ was 1.25. At 20, 40 and 121 Å, some phonons came out imaginary between the calculated wavevectors. No larger mesh was tried, by our limits on a calculation's memory and time. The last run that gave numbers is the one at 16, 33 and 132 Å.", "The run's numbers follow all the same. They may be far off.", "The DFT code relaxed the crystal again in PBEsol, where its volume is 4.2% smaller. Linear response gave its harmonic phonons and their coupling to the electrons, with spin–orbit coupling, on a mesh that stands for a supercell 16 Å wide. The electrons' smearing of 0.4 eV, with which the phonons were calculated, can hide a weak charge-density wave. For the sums over the Fermi surface, the phonons and their coupling were interpolated onto a much denser mesh.", "By the Boltzmann equation, phonons give a perfect crystal 48.6 μΩ cm at 300 K.", "Carriers, in PBEsol: a plasma energy of 5.49 eV, 0.37 states per eV per atom at the Fermi level, and a root mean square speed of 0.92 × 10⁶ m/s.", "Scattering: λ = 1.25, and λ_tr = 1.14 with each collision counted by how much it turns the current. Half of λ_tr comes from phonons under 4.1 meV. The lifetime, by Drude's formula, is 3.34 fs.", "In μΩ cm, the resistivity is 1207 λ_tr over the square of the plasma energy in eV, times 1.00 for how fully 300 K excites the phonons, and times 1.07 for the rest: the current favours the states that scatter least, and the bands change within kT of the Fermi level. With only the temperature and the phonons' excitation changed, as in Ziman's formula, it rises by 0.336% per K at 300 K, and falls to 11.8 μΩ cm at 77 K, where that formula errs high. Half of the resistivity at 77 K comes from phonons under 4.0 meV.", "The mean free path, weighted by the current, is 3.55 nm. A square wire 8 nm wide along an edge of the cubic cell would have 62.7 μΩ cm, if its walls scatter every electron diffusely. Wires in other directions may differ: in our two tests on cubic metals, they gave up to 7% more in NiAl, and about twice as much in ReO₃.", "By Drude's formula, the resistivity is scaled from the plasma energy on the Fermi surface's mesh to the converged one. The mean free path isn't scaled, and its change with the mesh isn't given. With an eighth of the points on the mesh for the Fermi surface, the resistivity comes out 3% higher, and the wire's differs by 2%. The density of states on the mesh for the Fermi surface is 5% below the converged one, so λ is probably about as much too low. The figure that is given for the states at the Fermi level is the converged one, and not the mesh's. These numbers are from the run at 16, 33 and 132 Å. The usual correction of the interpolated phonons, from a finer mesh of k-points, couldn't be had, so they are interpolated plainly, which can put λ a fifth or more off."], "on_the_method": {"known_error": "In our tests on 16 heavy metals it gave 0.6 to 1.3 times the measured resistivities, and typically 0.85 times. Those runs had passed the checks that this one failed."}}, "run_times": {"this_property": ["PBEsol single point (8 atoms, 4×4×4 k-mesh): 7 s on 4 vCPUs (Intel Xeon).", "PBEsol relaxation, 2 runs (8 atoms): 15 s (6×6×6 k-mesh, 5 steps) and 19 s (432 k-points, 4 steps) on 4 vCPUs (Intel Xeon).", "PBEsol+SOC DFPT electron–phonon coupling with its ground state, Boltzmann resistivity and Eliashberg equations, 2 runs (8 atoms): 29 min (6×6×6 k-mesh, 2×2×2 q-mesh, 16×16×16 fine k- and q-mesh) and 72 min (128 k-points, 16-point q-mesh, 8,192-point fine k- and q-mesh) on 60 vCPUs (Intel Xeon).", "PBEsol+SOC DFPT electron–phonon coupling with its ground state, Boltzmann resistivity and Eliashberg equations, completed despite an imaginary phonon (8 atoms, 6×6×6 k-mesh, 3×3×3 q-mesh, 18×18×18 fine k- and q-mesh): 21 min on 60 vCPUs (Intel Xeon).", "Together these used 122 vCPU-hours."]}}